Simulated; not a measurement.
{"formula": "GeSi3", "space_group": "P-4m2", "property": "a dopant's or impurity's charge states, levels and formation energy", "of": {"defect": "Li on Ge's site"}, "series": ["Guests on Ge's site in GeSi3 (P-4m2)", "Li on Ge's site in different crystals"], "results": {"r²SCAN": {"method": {"name": "r²SCAN supercell at one k-point, searched from several starting structures in PBEsol, corrected for its size, and set against HSE06's band edges, with the energies of the states that are stable or nearly so from a larger supercell of 96 atoms at four k-points", "program": "VASP 6.6.1 for the supercells and the alignment of the band edges, and our DFT code for the host's permittivities, gap in HSE06 and competing phases, with our own scripts for the search, the relaxations and the size correction", "known_error": "As it's run here, against 16 measured levels of s and p elements on a site (12 in Si or Ge), this method was 0.09 eV off on average, or 7% of the gap (34% at worst), where guessing mid-gap is 31% off. That passed our mark. It gave no value for 2 more. For impurities of all sorts it missed our pass mark in Ge, since it lacked over a fifth of the levels and it often mistook the change from one guest to another: 29 levels were 24% of the gap off on average, and mostly too high. The tests of the method as it's run here weren't blind: the calculation, and our rules for which values count, were refined after results on those cases had been seen, though nothing was fitted to them. Formation energies were checked only for 8 interstitial 3d metals in Si, and were 0.43 eV (16%) from measured ones on average, and mostly too low.", "formation_energies": "They are VASP's, all shifted by under 0.01 eV, which is our DFT code's difference from it on single points at a charge of 0, each with its own elements. That is because VASP's PAW files here are lighter."}, "values": {"host_band_gap_in_HSE06_eV": 0.92, "stable_charges": [0, -1, -2], "further_charges_may_be_stable": true, "transition_levels": [{"charges": "0/-1", "above_valence_band_eV": null, "below_conduction_band_eV": null}, {"charges": "-1/-2", "above_valence_band_eV": 0.8, "below_conduction_band_eV": 0.13}], "formation_energy_with_fermi_level_at_valence_band_top_eV": {"0": null, "-1": 4.36, "-2": 5.16}, "formation_energy_with_fermi_level_in_mid_gap_eV": null, "growth_for_these_energies": {"favours_the_defect": "most", "chemical_potentials_from_elements_at_0_K_eV": {"Li": -0.6, "Ge": 0.0}, "in_equilibrium_with": ["the phases into which the crystal would decompose, in its place", "elemental Ge", "solid LiGe from the Materials Project"]}, "unpaired_electrons": {"0": 1, "-1": null, "-2": 1}}, "bader_charges": {"method": "Bader's partition of r²SCAN's density in our DFT code, on VASP's structures and spins, in units of e. They are usually much smaller than formal charges.", "doubt": "For this defect, or for many in silicon, our DFT code warned of the partition, or left some electrons in basins without a nucleus. So all these charges may be far off.", "by_the_cell's_charge": {"0": {"guest": 0.83, "atom_that_it_replaces": -0.37, "nearest_neighbours": [{"element": "Si", "count": 4, "mean_charge": -0.16, "in_the_perfect_crystal": 0.16}]}, "−1": {"guest": 0.82, "atom_that_it_replaces": -0.37, "nearest_neighbours": [{"element": "Si", "count": 4, "mean_charge": -0.08, "in_the_perfect_crystal": 0.16}]}, "−2": {"guest": 0.81, "atom_that_it_replaces": -0.37, "nearest_neighbours": [{"element": "Si", "count": 4, "mean_charge": -0.01, "in_the_perfect_crystal": 0.16}]}}}, "second_code": {"method": "Our DFT code repeated the stable states in r²SCAN as single points on VASP's structures and spins, with its own PAW files and its own energies of the elements. It then searched each for a lower electronic state, with the spin free and the atoms held. The structures, the band edges, any change in a larger supercell and any hydrogen-like estimate are taken from the first calculation, so those aren't checked.", "levels_above_valence_band": {"(−1/−2)": {"VASP_eV": 0.8, "dft_eV": 0.8, "difference_as_percent_of_the_gap": -0.1}}, "search_by_charge": {"0": "It found no state more than 0.05 eV lower.", "−1": "It found no state more than 0.05 eV lower.", "−2": "It found no state more than 0.05 eV lower."}}, "g0w0": {"method": "Our DFT code ran G₀W₀ from r²SCAN, without spin–orbit coupling, on the host's own cell, with a k-mesh of 4×4×3, and on the defect's closed shells, with the supercell's 48 sites and one k-point. A closed shell's quasiparticle gives the level with the atoms held, and our own code corrects that for the cell's size, taking its charge as a point. VASP's energy of the relaxation that follows is added where an electron leaves, and subtracted where one arrives. A level that takes several electrons at once is the mean of its steps. These levels weren't converged in the cell's size or checked against measurements, and a d or f level can depend strongly on the functional from which G₀W₀ starts.", "host's_gap_eV": 1.05, "levels": {"(−1/−2)": {"r²SCAN's_level_as_percent_of_HSE06's_gap": 86, "G₀W₀'s_level_above_its_valence_band_eV": 0.86, "as_percent_of_its_gap": 82, "steps": [{"from_charge": -1, "to_charge": -2, "G₀W₀'s_level_with_the_atoms_held_eV": 1.23, "r²SCAN's_relaxation_energy_eV": 0.22, "change_in_a_larger_supercell_eV": -0.15}]}}}}, "HSE06": {"method": {"name": "HSE06 supercell at one k-point, with the atoms relaxed from where r²SCAN left them after a search in PBEsol, and corrected for its size, with r²SCAN's changes of energy in a larger supercell of 96 atoms at four k-points", "program": "Our DFT code, after the semilocal runs in VASP 6.6.1, with our own scripts for the search, the relaxations and the size correction", "known_error": "As it's run here, against 18 measured levels of s and p elements on a site (13 in Si or Ge), this method was 0.08 eV off on average, or 9% of the gap (36% at worst), and mostly too high, where guessing mid-gap is 32% off. That passed our mark. For impurities of all sorts it missed our pass mark in Ge, since it lacked over a fifth of the levels and it often mistook the change from one guest to another: 30 levels were 24% of the gap off on average, and mostly too high. The tests of the method as it's run here weren't blind: the calculation, and our rules for which values count, were refined after results on those cases had been seen, though nothing was fitted to them."}, "values": {"host_band_gap_eV": 0.91, "stable_charges": [1, 0, -1, -2], "transition_levels": [{"charges": "+1/0", "above_valence_band_eV": 0.17, "below_conduction_band_eV": 0.74}, {"charges": "0/-1", "above_valence_band_eV": 0.5, "below_conduction_band_eV": 0.42}, {"charges": "-1/-2", "above_valence_band_eV": 0.73}]}}, "DD-RSH-CAM": {"method": {"name": "DD-RSH-CAM supercell at one k-point, with the atoms relaxed from where r²SCAN left them after a search in PBEsol, and corrected for its size, with r²SCAN's changes of energy in a larger supercell of 96 atoms at four k-points", "program": "Our DFT code, after the semilocal runs in VASP 6.6.1, with our own scripts for the search, the relaxations and the size correction", "known_error": "As it's run here, against 16 measured levels of s and p elements on a site (13 in Si or Ge), this method was 0.10 eV off on average, or 10% of the gap (42% at worst), and mostly too high, where guessing mid-gap is 31% off. That passed our mark. It gave no value for 2 more. For impurities of all sorts it missed our pass mark in Ge, since it lacked over a fifth of the levels and it often mistook the change from one guest to another: 30 levels were 23% of the gap off on average, and mostly too high. The tests of the method as it's run here weren't blind: the calculation, and our rules for which values count, were refined after results on those cases had been seen, though nothing was fitted to them."}, "values": {"host_band_gap_eV": 0.86, "stable_charges": [1, 0, -1, -2], "transition_levels": [{"charges": "+1/0", "above_valence_band_eV": 0.12, "below_conduction_band_eV": 0.75}, {"charges": "0/-1", "above_valence_band_eV": 0.47, "below_conduction_band_eV": 0.4}, {"charges": "-1/-2", "above_valence_band_eV": 0.75, "below_conduction_band_eV": 0.12}]}}}, "formation_energy_from_the_elements_in_mid_gap": {"about": "The guest comes from its element at 0 K, and any atom that it replaces returns to its own, so no compound limits their chemical potentials. The Fermi level is in the middle of HSE06's gap, and each method has its own lowest charge there. The elements have r²SCAN's structures and magnetic orders in each method, but for weak moments and moves worth under 0.05 eV, and any change that r²SCAN found in a larger supercell is added in each. Unless it's noted otherwise, the r²SCAN and rev-vdW-DF2 values are VASP's, shifted by our DFT code's difference from it on single points in r²SCAN. The HSE06 value comes from the same code and supercells as its levels, with no dispersion forces. The rev-vdW-DF2 value comes from single points in VASP on r²SCAN's structures and spins, at each charge within 0.5 eV of the lowest in r²SCAN. HSE06's and rev-vdW-DF2's formation energies haven't been checked against measurements.", "r²SCAN": {"no_value": "It isn't settled in this method."}, "HSE06": {"program": "our DFT code", "charge": 0, "energy_eV": 3.41, "by_charge_with_fermi_level_at_valence_band_top_eV": {"+1": 3.24, "0": 3.41, "−1": 3.91, "−2": 4.64}}, "rev-vdW-DF2": {"no_value": "It isn't settled in this method."}}, "explaining_quantities": {"about": "These are for the first supercell, and the charges that came out stable, except those whose energy is only an estimate. Each functional relaxes from the last one's structure, and stops once it's predicted to gain under 8 meV more (16 in r²SCAN, after its first step), so distances may be a few hundredths of an Å off its own minimum, or still the last one's. One k-point can split bonds that should be equal, by as much as 6% for a soft centre in a narrow gap, and so a splitting of that size doesn't show a real distortion. A guest's move off its site may be false too. Orbitals are Kohn–Sham ones at the supercell's one k-point, which misses the band edges, and count from that functional's own valence-band top with no correction for the cell's charge, so they aren't transition levels. The nearest atoms needn't all be bonded.", "host_band_edges_on_r²SCAN's_structure_with_the_mean_potentials_aligned": {"r²SCAN": {"valence_band_top_eV": 0.0, "conduction_band_bottom_eV": 0.57}, "HSE06": {"valence_band_top_eV": -0.23, "conduction_band_bottom_eV": 0.69}}, "host_static_permittivity_in_r²SCAN_principal_values": [12.4, 12.4, 12.4], "r²SCAN": {"moments_and_shares": "within VASP's atomic spheres", "nearest_atoms_of_the_replaced_atom_Å": {"Si": [2.39, 2.39, 2.4, 2.4]}, "by_charge": {"0": {"is_settled": false, "nearest_atoms_Å": {"Si": [2.42, 2.45, 2.48, 2.53]}, "guest_off_its_site_Å": 0.22, "largest_move_of_a_host_atom_Å": 0.22, "the_cell's_moment_μB": 1, "moment_on_the_guest_μB": 0.04, "highest_filled_orbital": {"eV": -0.1, "percent_on_the_guest": 7}, "lowest_empty_orbital": {"eV": 0.44, "percent_on_the_guest": 6}}, "-1": {"is_settled": false, "nearest_atoms_Å": {"Si": [2.32, 2.34, 2.36, 2.68]}, "guest_off_its_site_Å": 0.55, "largest_move_of_a_host_atom_Å": 0.28, "the_cell's_moment_μB": 0, "highest_filled_orbital": {"eV": 0.11, "percent_on_the_guest": 9}, "lowest_empty_orbital": {"eV": 0.61, "percent_on_the_guest": 4}}, "-2": {"nearest_atoms_Å": {"Si": [2.35, 2.35, 2.41, 2.41]}, "guest_off_its_site_Å": 0.04, "largest_move_of_a_host_atom_Å": 0.1, "the_cell's_moment_μB": 1, "moment_on_the_guest_μB": 0.04, "highest_filled_orbital": {"eV": 0.31, "percent_on_the_guest": 5}, "lowest_empty_orbital": {"eV": 0.78, "percent_on_the_guest": 6}}}}, "HSE06": {"moments_and_shares": "Hirshfeld's and Voronoi's, in our DFT code", "nearest_atoms_of_the_replaced_atom_Å": {"Si": [2.39, 2.39, 2.4, 2.4]}, "by_charge": {"+1": {"nearest_atoms_Å": {"Si": [2.48, 2.51, 2.6, 2.6]}, "guest_off_its_site_Å": 0.32, "largest_move_of_a_host_atom_Å": 0.3, "the_cell's_moment_μB": 2, "moment_on_the_guest_μB": 0.16, "highest_filled_orbital": {"eV": -0.33, "percent_on_the_guest": 8}, "lowest_empty_orbital": {"eV": 0.7, "percent_on_the_guest": 13}}, "0": {"nearest_atoms_Å": {"Si": [2.43, 2.44, 2.49, 2.54]}, "guest_off_its_site_Å": 0.21, "largest_move_of_a_host_atom_Å": 0.23, "the_cell's_moment_μB": 1, "moment_on_the_guest_μB": 0.07, "highest_filled_orbital": {"eV": -0.12, "percent_on_the_guest": 10}, "lowest_empty_orbital": {"eV": 0.74, "percent_on_the_guest": 9}}, "-1": {"nearest_atoms_Å": {"Si": [2.32, 2.33, 2.36, 2.69]}, "guest_off_its_site_Å": 0.53, "largest_move_of_a_host_atom_Å": 0.27, "the_cell's_moment_μB": 0, "highest_filled_orbital": {"eV": 0.07, "percent_on_the_guest": 11}, "lowest_empty_orbital": {"eV": 0.9, "percent_on_the_guest": 6}}, "-2": {"nearest_atoms_Å": {"Si": [2.34, 2.35, 2.41, 2.42]}, "guest_off_its_site_Å": 0.04, "largest_move_of_a_host_atom_Å": 0.11, "the_cell's_moment_μB": 1, "moment_on_the_guest_μB": 0.06, "highest_filled_orbital": {"eV": 0.28, "percent_on_the_guest": 8}, "lowest_empty_orbital": {"eV": 1.08, "percent_on_the_guest": 9}}}}, "DD-RSH-CAM": {"moments_and_shares": "Hirshfeld's and Voronoi's, in our DFT code", "nearest_atoms_of_the_replaced_atom_Å": {"Si": [2.39, 2.39, 2.4, 2.4]}, "by_charge": {"+1": {"nearest_atoms_Å": {"Si": [2.48, 2.5, 2.59, 2.59]}, "guest_off_its_site_Å": 0.31, "largest_move_of_a_host_atom_Å": 0.3, "the_cell's_moment_μB": 2, "moment_on_the_guest_μB": 0.16, "highest_filled_orbital": {"eV": -0.32, "percent_on_the_guest": 9}, "lowest_empty_orbital": {"eV": 0.62, "percent_on_the_guest": 13}}, "0": {"nearest_atoms_Å": {"Si": [2.42, 2.43, 2.48, 2.53]}, "guest_off_its_site_Å": 0.21, "largest_move_of_a_host_atom_Å": 0.23, "the_cell's_moment_μB": 1, "moment_on_the_guest_μB": 0.07, "highest_filled_orbital": {"eV": -0.11, "percent_on_the_guest": 10}, "lowest_empty_orbital": {"eV": 0.72, "percent_on_the_guest": 10}}, "-1": {"nearest_atoms_Å": {"Si": [2.32, 2.33, 2.36, 2.68]}, "guest_off_its_site_Å": 0.54, "largest_move_of_a_host_atom_Å": 0.28, "the_cell's_moment_μB": 0, "highest_filled_orbital": {"eV": 0.06, "percent_on_the_guest": 11}, "lowest_empty_orbital": {"eV": 0.91, "percent_on_the_guest": 6}}, "-2": {"nearest_atoms_Å": {"Si": [2.34, 2.34, 2.4, 2.41]}, "guest_off_its_site_Å": 0.04, "largest_move_of_a_host_atom_Å": 0.11, "the_cell's_moment_μB": 1, "moment_on_the_guest_μB": 0.06, "highest_filled_orbital": {"eV": 0.29, "percent_on_the_guest": 8}, "lowest_empty_orbital": {"eV": 1.06, "percent_on_the_guest": 9}}}}}, "structure": {"host": {"relaxed_in": "r²SCAN", "relaxed_by": "our DFT code", "cell": {"a": 3.886, "c": 5.493}, "sites": [["Ge", "1a", 0, 0, 0], ["Si", "1c", 0.5, 0.5, 0.5], ["Si", "2g", 0, 0.5, 0.2549]], "starting_structure": "an ordered model of a disordered alloy, made by putting other elements into a structure from the Materials Project or the Crystallography Open Database and relaxing it with the learned potential PET-OMat"}, "defect_in_r²SCAN": {"supercell_vectors_Å": [[-3.886, -7.771, -5.493], [3.886, -7.771, 5.493], [-7.771, 3.886, 5.493]], "the_16_nearest_atoms_from_the_guest_by_charge_Å": {"0, not settled": [["Si", 1.83, -0.12, -1.58], ["Si", -1.99, -0.13, -1.43], ["Si", -0.19, 1.85, 1.63], ["Si", -0.19, -1.98, 1.57], ["Ge", 3.62, -0.1, 0.03], ["Ge", -0.18, 3.66, 0.02], ["Si", 1.76, 1.85, -2.81], ["Si", 1.79, 1.88, 2.84], ["Ge", -0.19, -3.86, 0.04], ["Si", 1.76, -2.05, 2.83], ["Si", -2.14, 1.82, -2.74], ["Si", 1.77, -2.09, -2.82], ["Ge", -3.97, -0.13, -0.05], ["Si", -2.17, 1.85, 2.82], ["Si", -2.13, -2.05, -2.76], ["Si", -2.16, -2.04, 2.81]], "-1, not settled": [["Si", 1.94, 0.58, -1.14], ["Si", -1.97, 0.52, -1.15], ["Si", -0.03, -1.42, 1.88], ["Si", 0.0, 2.16, 1.6], ["Ge", -0.04, -3.27, 0.24], ["Si", 1.95, -1.38, -2.48], ["Si", -1.99, -1.42, -2.5], ["Si", 1.96, -1.47, 3.07], ["Ge", 3.9, 0.5, 0.2], ["Ge", -3.91, 0.49, 0.21], ["Si", -2.01, -1.48, 3.08], ["Si", -1.99, 2.42, -2.51], ["Si", 1.93, -3.33, -1.14], ["Si", 1.97, 2.44, -2.53], ["Si", -1.97, -3.37, -1.17], ["Si", -0.02, -1.46, -3.81]], "-2": [["Si", 1.88, -0.02, -1.41], ["Si", -1.9, -0.04, -1.39], ["Si", -0.03, -1.9, 1.48], ["Si", -0.02, 1.89, 1.5], ["Ge", -0.04, 3.78, 0.02], ["Ge", -0.02, -3.82, 0.03], ["Ge", 3.83, -0.01, -0.03], ["Si", 1.94, 1.89, -2.76], ["Ge", -3.88, -0.03, -0.06], ["Si", -2.0, 1.88, -2.74], ["Si", 1.95, -1.94, -2.76], ["Si", -1.99, -1.95, -2.75], ["Si", 1.92, 1.96, 2.79], ["Si", 1.91, -1.98, 2.78], ["Si", -1.97, 1.94, 2.78], ["Si", -1.97, -1.97, 2.78]]}}}, "notes": {"on all the methods": ["Charges from +1 to −3 were calculated, in a supercell of 48 atoms whose images lie 10.3 Å apart. There, at one mean-value k-point, away from Γ, VASP relaxed 66 defect structures with PBEsol, and then, with r²SCAN, the best at each charge that the defect held. A relaxation stops, often at its first step in the second functional, once it is predicted to gain under 4 meV more in the first or 8 meV in the second (16 after its first step), and that gain is counted. One that runs out of steps may have up to 50 meV left. The size correction (after Kumagai and Oba) uses a static permittivity of 12.4. Of the structures in PBEsol, 40 began from random distortions, at charges of +1, 0, −1 and −2. Where PBEsol left other forms near the best there, the lowest few were relaxed in r²SCAN too. Next, six in PBEsol began from the best structure of a nearby charge. Of the forms from PBEsol, the best with the guest on its site was also relaxed in r²SCAN, however high it lay, at −1. That stage found no clearly lower state that is counted. Since the first supercell's size can decide between close structures, six more of them, at charges of −1 and −2, were relaxed in r²SCAN in a larger one too. No clearly lower state came of that.", "Only the nearest neighbours are listed, so longer bonds may be left out.", "Every value leaves out spin–orbit coupling, which in r²SCAN narrows the host's gap by 0.04 eV (7%).", "The host was relaxed with its symmetry kept. On a coarser k-mesh that both codes took, VASP's gap with the supercell's PAW files differs from our DFT code's in HSE06 by +0.010 eV (+1.1%), and in DD-RSH-CAM by +0.031 eV (+3.5%).", "DD-RSH-CAM's share of exact exchange comes from the electronic permittivity in r²SCAN, and wasn't made self-consistent. Fitted to the screening in the random-phase approximation on r²SCAN's bands, its inverse range is 1.23 Å⁻¹.", "The search can still miss a lower structure. In 91 settled defects of a random sample, twelve further random starting structures at each charge that they held lowered the least energy at some Fermi level by over 0.1 eV in 11, in r²SCAN's first supercell. The median of those falls was 0.4 eV (17% of the gap), and the largest 1.9 eV. Counting unstable charges too, 27 of 424 states fell by over 0.1 eV. This record's values include no such further random structures.", "To scale any error here, 0.1 eV is 11% of this crystal's gap in HSE06. The tests and other runs of ours that the methods' notes cite mostly used earlier builds of the programs."], "on r²SCAN": ["Aligned by the mean electrostatic potential, HSE06's valence-band top lies 0.23 eV below r²SCAN's, and its conduction-band bottom 0.12 eV above r²SCAN's, whose gap is 0.57 eV with the supercell's settings. Unless it is said below, a deep level stays put while those edges move, so its depth changes by that edge's shift.", "With r²SCAN, VASP also relaxed the states that are stable or nearly so in a larger supercell, of 96 atoms whose images lie 13.5 Å apart, and corrected them likewise. That changed their energies by +0.36 eV at +1, +0.38 eV at 0, +0.31 eV at −1 and +0.16 eV at −2. In that cell they and the perfect crystal were last relaxed with four k-points in place of one, which by itself changed their energies by up to 0.16 eV, except that a state with a trapped or a widely spread carrier kept one, and takes that change from a state without it. The results include those changes, while the structures and the relaxation that follows a capture are the first cell's. Any other charge takes the change of the nearest one that was repeated. Counting from the valence-band top, the first cell alone gave (0/−1) at 0.67 eV. Not all of that is settled. A still larger cell might move (−1/−2) and the formation energy by up to as much again, either way.", "No positive state was found to be stable in the gap (though the crossing (+1/0) lies only 0.24 eV inside the valence band). It isn't clear whether one of its orbitals shifts with a band edge from r²SCAN to HSE06, which leaves its acceptor level (between 0.13 and 0.60 eV above the valence-band top) unsettled.", "At a charge of −2, with one unpaired electron and 48% of the atoms' spin on two Si, it has 4 Si at 2.35 to 2.41 Å, where Ge had 4 Si at 2.39 Å. At a charge of −1, it has 4 Si at 2.32 to 2.68 Å, where Ge had 4 Si at 2.39 Å, and lies 0.6 Å off the site. At a charge of 0, with one unpaired electron and 50% of the atoms' spin on two Si, it has 4 Si at 2.42 to 2.53 Å, where Ge had 4 Si at 2.39 Å.", "These energies put the crystal 8 meV per atom above its competing phases of other formulas, which is within the functional's error, so it is taken as level with them, which narrows the chemical potentials' range or fixes them.", "At a charge of −1 the defect can capture a hole from the valence-band top, which frees 0.60 eV. Its luminescence isn't settled, since its level (0/−1) turns on whether one of its orbitals moves with a band edge, which is in doubt, so these numbers are only for information. The atoms then move, by 3.2 amu^½ Å in mass-weighted distance, and give 0.21 eV to phonons, so the emission peaks at 0.39 eV. By the forces that set off that motion, the phonons' mean energy is 28 meV, and so the Huang–Rhys factor is 7.6. That makes the band 0.18 eV wide at half its height in the cold, and 0.26 eV at 300 K. The two states' parabolas cross 0.18 eV up, which is the classical barrier to capture without light. Any error in HSE06's gap passes into these energies.", "The spin isn't settled, since in the first supercell, with two unpaired electrons the charge of −1 lies only about 0.01 eV higher than with none. That near the conduction-band bottom, and at so high a charge, (−1/−2) may not lie in the gap at all, given the error of the correction for the cell's size.", "These numbers aren't settled, and are only for information. With the Fermi level at the valence-band top, the formation energy came out at 4.00 eV at a charge of +1, 3.76 eV at 0 and 6.90 eV at −3. Counted from the valence-band top, the runs put the level (0/−1) at 0.60 eV. In mid-gap the formation energy came out at 3.76 eV.", "The chemical potentials rest on energies at 0 K in r²SCAN, by our DFT code, of the elements, the host and any competing phases, each relaxed within its symmetry and searched for lower magnetic states in small cells. Those phases were picked from lists of known and predicted crystals by earlier calculations and learned potentials' estimates, so one may have been missed. Unmeasured cells that seem to be only the host with a little of the guest weren't counted."], "on HSE06": ["Our DFT code then relaxed the perfect cell and six of the defect's structures in HSE06, on the same lattice. The perfect cell's atoms hardly moved. The valence-band top and the gap of 0.91 eV are HSE06's by our DFT code for the crystal's own cell, whose atoms were relaxed likewise, but on a k-mesh and with its symmetry kept. That narrowed the gap by 0.01 eV.", "At each structure's end our DFT code searched for a lower electronic state, with the net spin free. The atoms were held in that search, so it can miss a state that is lower only once they have moved. For the states that count it found none more than 0.03 eV lower.", "With r²SCAN, VASP also relaxed the states that are stable or nearly so in a larger supercell, of 96 atoms whose images lie 13.5 Å apart, and corrected them likewise. That changed their energies by +0.36 eV at +1, +0.38 eV at 0, +0.31 eV at −1 and +0.16 eV at −2. In that cell they and the perfect crystal were last relaxed with four k-points in place of one, which by itself changed their energies by up to 0.16 eV, except that a state with a trapped or a widely spread carrier kept one, and takes that change from a state without it. HSE06 wasn't run in that cell, and its energies at those charges are given the same changes. A still larger cell might move a level by up to as much again, either way. Any other charge takes the change of the nearest one that was repeated.", "As the Fermi level rises through the gap, the defect's charge goes from +1 to 0, then −1, then −2. (+1/0) lies 0.17 eV above the valence-band top and 0.74 eV below the conduction-band bottom. (0/−1) lies 0.50 eV above the valence-band top and 0.42 eV below the conduction-band bottom. (−1/−2) lies 0.73 eV above the valence-band top and 0.18 eV below the conduction-band bottom.", "Counting from the valence-band top, the study from r²SCAN's energies, in HSE06's gap of 0.92 eV on r²SCAN's structure, has (0/−1) at 0.60 eV; (−1/−2) at 0.80 eV. Not all of that study's levels are settled.", "At a charge of −2, with one unpaired electron and 47% of the atoms' spin on two Si, it has 4 Si at 2.34 to 2.42 Å, where Ge had 4 Si at 2.39 Å. At a charge of −1, it has 4 Si at 2.32 to 2.69 Å, where Ge had 4 Si at 2.39 Å, and lies 0.5 Å off the site. At a charge of 0, with one unpaired electron and 33% of the atoms' spin on one Si, it has 4 Si at 2.43 to 2.54 Å, where Ge had 4 Si at 2.39 Å. At a charge of +1, with two unpaired electrons and 47% of the atoms' spin on two Si, it has 4 Si at 2.48 to 2.60 Å, where Ge had 4 Si at 2.39 Å, and lies 0.3 Å off the site.", "The defect's own relaxation in HSE06 gained 0.02 eV at +1, 0.01 eV at 0, 0.01 eV at −1, 0.00 eV at −2 and 0.00 eV at −3.", "At a charge of −1 the defect can capture a hole from the valence-band top, which frees 0.50 eV. The atoms then move, by 3.3 amu^½ Å in mass-weighted distance, and give 0.22 eV to phonons. By the forces that set off that motion, the phonons' mean energy is 31 meV. Any error in HSE06's gap passes into these energies. This hybrid's light, as it's calculated here, wasn't checked against measurement. In r²SCAN a larger supercell with four k-points makes the relaxation energy 48% lower. If the defect's level is nearly degenerate, those four can hide a real Jahn–Teller distortion, and that cell's value may itself be too low. Neither cell's value is known to be right. This capture's own is the first cell's, so it and the distance, Huang–Rhys factor, barrier and emission that go with it can't be trusted. The zero-phonon line doesn't depend on it.", "That near the conduction-band bottom, and at so high a charge, (−1/−2) may not lie in the gap at all, given the error of the correction for the cell's size.", "The charge −1 is stable by only 0.11 eV, which is within this method's error, so it may not be stable at all."], "on DD-RSH-CAM": ["Our DFT code then relaxed the perfect cell and six of the defect's structures in DD-RSH-CAM, on the same lattice. The perfect cell's atoms hardly moved. The valence-band top and the gap of 0.86 eV are DD-RSH-CAM's by our DFT code for the crystal's own cell, whose atoms were relaxed likewise, but on a k-mesh and with its symmetry kept. That narrowed the gap by 0.03 eV. DD-RSH-CAM's share of exact exchange falls from 100% at short range to 8% at long range, which is the inverse of the crystal's electronic permittivity, and is half way between at 0.4 Å.", "At each structure's end our DFT code searched for a lower electronic state, with the net spin free. The atoms were held in that search, so it can miss a state that is lower only once they have moved. For the states that count it found none more than 0.03 eV lower.", "With r²SCAN, VASP also relaxed the states that are stable or nearly so in a larger supercell, of 96 atoms whose images lie 13.5 Å apart, and corrected them likewise. That changed their energies by +0.36 eV at +1, +0.38 eV at 0, +0.31 eV at −1 and +0.16 eV at −2. In that cell they and the perfect crystal were last relaxed with four k-points in place of one, which by itself changed their energies by up to 0.16 eV, except that a state with a trapped or a widely spread carrier kept one, and takes that change from a state without it. DD-RSH-CAM wasn't run in that cell, and its energies at those charges are given the same changes. A still larger cell might move a level by up to as much again, either way. Any other charge takes the change of the nearest one that was repeated.", "As the Fermi level rises through the gap, the defect's charge goes from +1 to 0, then −1, then −2. (+1/0) lies 0.12 eV above the valence-band top and 0.75 eV below the conduction-band bottom. (0/−1) lies 0.47 eV above the valence-band top and 0.40 eV below the conduction-band bottom. (−1/−2) lies 0.75 eV above the valence-band top and 0.12 eV below the conduction-band bottom.", "Counting from the valence-band top, the study from r²SCAN's energies, in HSE06's gap of 0.9 eV, has (0/−1) at 0.60 eV; (−1/−2) at 0.80 eV. That puts (0/−1) 0.33 eV and (−1/−2) 0.13 eV below HSE06's conduction-band bottom. Not all of that study's levels are settled.", "At a charge of −2, with one unpaired electron and 45% of the atoms' spin on two Si, it has 4 Si at 2.34 to 2.41 Å, where Ge had 4 Si at 2.39 Å. At a charge of −1, it has 4 Si at 2.32 to 2.68 Å, where Ge had 4 Si at 2.39 Å, and lies 0.5 Å off the site. At a charge of 0, with one unpaired electron and 34% of the atoms' spin on one Si, it has 4 Si at 2.42 to 2.53 Å, where Ge had 4 Si at 2.39 Å. At a charge of +1, with two unpaired electrons and 45% of the atoms' spin on two Si, it has 4 Si at 2.48 to 2.59 Å, where Ge had 4 Si at 2.39 Å, and lies 0.3 Å off the site.", "The defect's own relaxation in DD-RSH-CAM gained 0.01 eV at +1, 0.01 eV at 0, 0.01 eV at −1, 0.01 eV at −2 and 0.01 eV at −3.", "At a charge of −1 the defect can capture a hole from the valence-band top, which frees 0.47 eV. The atoms then move, by 3.4 amu^½ Å in mass-weighted distance, and give 0.20 eV to phonons. By the forces that set off that motion, the phonons' mean energy is 30 meV. Any error in DD-RSH-CAM's gap passes into these energies. This hybrid's light, as it's calculated here, wasn't checked against measurement. In r²SCAN a larger supercell with four k-points makes the relaxation energy 48% lower. If the defect's level is nearly degenerate, those four can hide a real Jahn–Teller distortion, and that cell's value may itself be too low. Neither cell's value is known to be right. This capture's own is the first cell's, so it and the distance, Huang–Rhys factor, barrier and emission that go with it can't be trusted. The zero-phonon line doesn't depend on it.", "That near the conduction-band bottom, and at so high a charge, (−1/−2) may not lie in the gap at all, given the error of the correction for the cell's size."]}, "run_times": ["HSE06 single point, with a search for lower states, in our DFT code, 2 runs (48 atoms): 77 to 213 s each on 8 vCPUs (AMD EPYC).", "HSE06 relaxation, with a search for lower states, in our DFT code, 8 runs (48 atoms): 35 to 514 s each on 8 vCPUs (AMD EPYC, Intel Xeon).", "HSE06 band edges of the host in our DFT code (4 atoms): 4 s on 16 vCPUs (AMD EPYC).", "HSE06 relaxation of the host's own cell in our DFT code (4 atoms): 11 s on 8 vCPUs (Intel Xeon).", "HSE06 band edges of the host in our DFT code (4 atoms): 14 s on 8 vCPUs (Intel Xeon).", "DD-RSH-CAM single point, with a search for lower states, in our DFT code, 2 runs (48 atoms): 107 to 160 s each on 8 vCPUs (Intel Xeon).", "DD-RSH-CAM relaxation, with a search for lower states, in our DFT code, 8 runs (48 atoms): 55 to 542 s each on 8 vCPUs (AMD EPYC, Intel Xeon).", "DD-RSH-CAM band edges of the host in our DFT code (4 atoms): 4 s on 16 vCPUs (AMD EPYC).", "DD-RSH-CAM relaxation of the host's own cell in our DFT code (4 atoms): 11 s on 8 vCPUs (AMD EPYC).", "DD-RSH-CAM band edges of the host in our DFT code (4 atoms): 12 s on 8 vCPUs (Intel Xeon).", "HSE06 single point of a reference in our DFT code, 2 runs (1 to 2 atoms): 7 to 16 s each on 8 vCPUs (AMD EPYC).", "r²SCAN single point, with a search for lower states, in our DFT code, 4 runs (48 atoms): 44 to 92 s each on 8 vCPUs (AMD EPYC, Intel Xeon).", "r²SCAN single point of a reference in our DFT code, 2 runs (1 to 2 atoms): 4 s each on 8 vCPUs (AMD EPYC).", "G₀W₀ of the host in our DFT code (4 atoms): 14 s on 16 vCPUs (Intel Xeon).", "G₀W₀ of a doped supercell in our DFT code (48 atoms): 182 s on 16 vCPUs (Intel Xeon)."]}